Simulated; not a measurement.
{"formula": "TlGdTe2", "space_group": "R-3m", "property": "magnetic ground state among collinear orders", "method": {"name": "r²SCAN+rVV10", "program": "dft", "known_error": "On compounds whose moments are Gd's in our tests, it told rightly whether a magnet has a net moment or is an antiferromagnet in 74 of 88, and gave a net moment to 14 of the 68 antiferromagnets. Its competing phases and elements may have used one too. Put on one zero, their energies agreed within 0.13 meV per atom in nine of ten, but about one magnetic run in fifty ended in another state."}, "notes": ["The moments are spins alone, and a site's is that within a sphere whose radius is about 0.4 of its atom's shortest bond.", "The values with spin–orbit coupling rest on a further run, with no atom moved and the spins started along c. All the others leave it out.", "Without spin–orbit coupling, a narrow gap in r²SCAN+rVV10 of a compound of Sb, Te, Hg or Tl can be too wide as well as too narrow.", "With spin–orbit coupling a gap in r²SCAN+rVV10 is usually too narrow, so it needn't be nearer the real one than the gap without.", "The nearest spins form triangles, whose three spins can't all be opposed. So a non-collinear order, which this search leaves out, may be lower."], "caution": "Some of these results are doubtful; see the notes after them.", "values": {"magnetic_order": "antiferromagnetic", "kind_of_order_is_decided_in_this_method": true, "net_moment_μB_per_formula_unit": 0.0, "site_moments_μB": {"Gd": [7.03, -7.03]}, "with_spin_orbit": {"sizes_of_spin_moments_μB": {"Gd": 7.0}}, "without_it_on_the_same_k_points": {"sizes_of_spin_moments_μB": {"Gd": 7.03}}, "list_of_orders": [{"order": "the ground state's order (spins opposed in 2/3 of the Gd–Gd pairs at 4.45 Å and 1/3 at 8.49 Å)", "energy_meV_per_magnetic_atom": -3.2}, {"order": "spins opposed in 2/3 of the Gd–Gd pairs at 4.45 Å and 2/3 at 8.49 Å", "energy_meV_per_magnetic_atom": -2.5}, {"order": "spins opposed in none of the Gd–Gd pairs at 4.45 Å and all at 8.49 Å", "energy_meV_per_magnetic_atom": -1.3}, {"order": "parallel spins", "energy_meV_per_magnetic_atom": 0}]}, "structure": {"cell": {"a": 4.447, "c": 24.242}, "sites": [["Tl", "3a", 0, 0, 0], ["Gd", "3b", 0, 0, 0.5], ["Te", "6c", 0, 0, 0.2392]], "relaxed_in": "r²SCAN+rVV10", "starting_structure": "a calculated one from the Materials Project"}, "ground_state": {"method": "r²SCAN+rVV10", "program": "dft", "energy_above_hull_meV_per_atom": 0}, "notes_on_the_results": {"notes": ["By their coarse meshes of k-points, the list's energies can be several meV off.", "Spins are opposed in 2/3 of the Gd–Gd pairs at 4.45 Å. The spins form alternating (101) layers, 3.8 Å apart.", "This is the lowest state found from four collinear starts. The list's distances and energies, per Gd, are from rougher runs with fewer k-points, on the structure relaxed from parallel spins. With the two compared states relaxed and with the full k-points, this state lies 2.8 meV per Gd below parallel spins."]}}